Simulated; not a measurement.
{"formula": "C15H15ClN2O3", "space_group": "P-1", "property": "spin–orbit splittings at the band edges", "method": {"name": "r²SCAN with spin–orbit coupling", "program": "dft", "known_error": "In our tests on 11 semiconductors with no atom heavier than tellurium, r²SCAN's split-off energies were typically 5% under the measured ones (in Carrier and Wei, arXiv:cond-mat/0403409), while its gaps are usually too narrow, and its spin splittings have had only one test against measurement (Sakano et al., arXiv:1205.3005)."}, "notes": ["The bands, and so the gap, were made self-consistent with spin–orbit coupling, with no atom moved.", "The crystal has an inversion, which with time reversal keeps every level twofold, so no band's spins are split.", "Coordinates of k are in the reciprocal axes of the conventional cell.", "The remaining notes are on the crystal's structure and ground state.", "In a crystal of molecules, the gap in r²SCAN+rVV10 was typically 35 to 45% narrower than by G₀W₀ in our tests."], "values": {"r²SCAN_gap_without_the_coupling_eV": 3.08, "r²SCAN_gap_with_the_coupling_eV": 3.08, "valence_top_at": "near k = (0, 0.5, −0.17)", "conduction_bottom_at": "zone-boundary point k = (0.5, −0.5, 0)", "valence_spin_splitting_meV": 0, "valence_spin_splitting_coefficient_α_eV_Å": 0, "conduction_spin_splitting_meV": 0, "conduction_spin_splitting_coefficient_α_eV_Å": 0}, "structure": {"cell": {"a": 6.131, "b": 10.46, "c": 11.977, "alpha": 106.09, "beta": 98.75, "gamma": 106.2}, "sites": [["C", "2i", 0.0031, 0.3235, -0.0078], ["C", "2i", 0.0139, 0.9549, 0.8148], ["C", "2i", 0.0172, 0.8747, 0.597], ["C", "2i", 0.0864, 1.0016, 0.7119], ["C", "2i", 0.0671, 0.4908, 0.2304], ["C", "2i", 0.1497, 0.6101, 0.8323], ["C", "2i", 0.1787, 0.6928, 0.9502], ["C", "2i", 0.2186, 0.4234, 0.0558], ["C", "2i", 0.2479, 0.1291, 0.218], ["C", "2i", 0.2472, 0.2082, 0.4367], ["C", "2i", 0.2533, 0.5074, 0.175], ["C", "2i", 0.3063, 0.3341, 0.5505], ["C", "2i", 0.3184, 0.2553, 0.3334], ["C", "2i", 0.4887, 0.6073, 0.2369], ["C", "2i", 0.5104, 0.1902, 0.5898], ["H", "2i", 0.0044, 0.0783, 0.6973], ["H", "2i", 0.0254, 0.7398, 0.1006], ["H", "2i", 0.0577, 0.0465, 0.896], ["H", "2i", 0.0644, 0.9068, 0.5219], ["H", "2i", 0.1141, 0.8889, 0.836], ["H", "2i", 0.1086, 0.8015, 0.6095], ["H", "2i", 0.0888, 0.5547, 0.3223], ["H", "2i", 0.2942, 0.624, 0.7898], ["H", "2i", 0.2757, 0.0558, 0.7345], ["H", "2i", 0.2292, 0.3294, 0.3214], ["H", "2i", 0.294, 0.1664, 0.1452], ["H", "2i", 0.3616, 0.4357, 0.0126], ["H", "2i", 0.3489, 0.0595, 0.2281], ["H", "2i", 0.3795, 0.03, 0.4245], ["H", "2i", 0.507, 0.3132, 0.3592], ["O", "2i", 0.228, 0.4299, 0.5657], ["O", "2i", 0.3469, 0.3715, 0.8078], ["O", "2i", 0.363, 0.852, 0.3504], ["N", "2i", 0.3881, 0.1292, 0.4749], ["N", "2i", 0.4682, 0.3181, 0.6355], ["Cl", "2i", 0.4468, 0.8207, 0.0284]], "relaxed_in": "r²SCAN+rVV10", "starting_structure": "a measured one from the Crystallography Open Database"}, "ground_state": {"method": "r²SCAN+rVV10", "program": "dft", "energy_above_hull_meV_per_atom": 203, "magnetic_order": "none"}, "notes_on_the_results": {"notes": ["Without the coupling, neither edge is a threefold level that lies clear of the other bands, so no split-off energy is given.", "The remaining notes are on the crystal's structure and ground state.", "Its volume ends 7% smaller than in the measured structure from which it began. The calculation leaves out thermal and zero-point expansion."]}, "run_times": {"this_property": ["r²SCAN single point, 2 runs (72 atoms): 14 s (72 k-points) and 20 s (16 k-points) on 16 vCPUs.", "r²SCAN single point with band energies, 3 runs (72 atoms, 16 k-points): from 14 s (bands at 67 k-points) to 56 s (bands at 89 k-points) on 16 vCPUs, summing to 86 s.", "r²SCAN+SOC single point with band energies (72 atoms, 16 k-points, with a search for the band edges over many further k-points): 61 s on 16 vCPUs (Intel Xeon).", "Together these used 48 vCPU-minutes."]}}